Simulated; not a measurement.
{"formula": "InNbO4", "space_group": "P2/c", "property": "surface energy and band edges", "of": {"face": "(1 1 -1)", "termination": "O, with O at 0.16 Å and O at 0.42 Å beneath it as cut"}, "method": {"name": "r²SCAN on a slab, with HSE06 for the band edges that are marked so", "program": "dft", "known_error": "In our tests on ten faces, ionisation energies were on average 0.4 eV off in HSE06 and 0.8 in r²SCAN, and up to 1.1 and 1.7 too low (MgO), and seven faces' affinities 0.3 and 0.4 eV off on average, and up to 0.9 and 1.2; the surface energy is untested."}, "notes": ["The band edges are the crystal's own, and leave out the face's states in the gap.", "The cut breaks 8.4 In–O (2.12 to 2.24 Å) and 4.2 Nb–O (1.98 Å) bonds per nm², for the two new faces together.", "The slab is bare and stoichiometric. A learned potential (PET-OMat) chose its cut and starting positions, from which r²SCAN relaxed it, with its middle held. A reconstruction may have been missed.", "The remaining notes are on the crystal's structure and ground state.", "In a wide-gap oxide of Ti, V, Nb, Ta, Mo or W, the gap in r²SCAN is typically 0 to 15% below the measured edge of absorption, by our tests."], "structure": {"cell": {"a": 4.859, "b": 5.797, "c": 5.153, "beta": 91.02}, "sites": [["In", "2e", 0, 0.1812, 0.25], ["Nb", "2f", 0.5, 0.6783, 0.25], ["O", "4g", 0.2404, 0.1188, 0.5985], ["O", "4g", 0.2851, 0.3974, 0.0615]], "relaxed_in": "r²SCAN", "starting_structure": "a measured one from the Crystallography Open Database", "slab": {"atoms": 72, "thickness_A": 18.2, "surface_cell": {"a": 7.02, "b": 7.56, "gamma": 115.9}}}, "values": {"surface_energy_J_per_m2": 0.99, "ionisation_energy_eV": 7.65, "electron_affinity_eV": 3.88, "ionisation_energy_hse06_eV": 8.4, "electron_affinity_hse06_eV": 3.59, "gap_at_face_eV": 3.51, "filled_surface_states_above_valence_top_eV": 0.25, "tensile_surface_stress_averaged_over_directions_N_per_m": 2.0, "outer_atoms_move_out_from_slab_middle_A": {"O": -0.07}}, "ground_state": {"method": "r²SCAN", "program": "dft", "energy_above_hull_meV_per_atom": 0, "magnetic_order": "none"}, "run_times": {"this_property": ["The learned potential PET-OMat, first guess at the structure, which DFT may not use (12 atoms): 7 s on 4 vCPUs (Intel Xeon).", "The learned potential PET-OMat, screening and relaxations of candidate slabs, 3 runs (at most 128 atoms): from 51 s (1 face) to 4.0 min (14 faces) on 16 vCPUs, summing to 5.8 min.", "r²SCAN relaxation in a fixed cell, 6 runs (cell with vacuum): from 28 s (24 atoms, 12 k-points, 8 steps) to 2.0 min (72 atoms, 9 k-points, 5 steps) on 16 vCPUs (AMD EPYC), summing to 5.7 min.", "r²SCAN single point, 7 runs: from 8 s (24 atoms, 9 k-points, cell with vacuum) to 57 s (48 atoms, 4 k-points, cell with vacuum) on 4 vCPUs, summing to 2.4 min.", "r²SCAN single point, 5 runs (cell with vacuum): from 6 s (24 atoms, 20 k-points) to 39 s (72 atoms, 9 k-points) on 16 vCPUs (AMD EPYC), summing to 82 s.", "r²SCAN single point with band energies, 3 runs (cell with vacuum): from 27 s (36 atoms, 20 k-points, bands at 38 k-points) to 3.0 min (72 atoms, 9 k-points, bands at 20 k-points) on 16 vCPUs, summing to 4.1 min.", "r²SCAN single point with band energies, 2 runs (12 atoms, bands at 1 k-point): 11 s (36 k-points) and 12 s (54 k-points) on 4 vCPUs (Intel Xeon).", "HSE06 single point with band energies (12 atoms, 36 k-points, bands at 7 k-points): 36 s on 16 vCPUs (Intel Xeon).", "HSE06 single point, 3 runs (cell with vacuum): from 47 s (24 atoms, 9 k-points) to 6.9 min (48 atoms, 4 k-points) on 16 vCPUs (AMD EPYC), summing to 8.9 min.", "Together these used 7.3 vCPU-hours.", "These runs were for 3 cuts of its faces together."]}}